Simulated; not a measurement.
{"formula": "TaNbWRu", "space_group": "F-43m", "property": "orbital make-up of the electronic states", "method": {"name": "r²SCAN, with Löwdin's projections of the states", "program": "our DFT code", "known_error": "In our tests on 61 crystals, our DFT code and VASP agreed within 0.05 eV on a centre and 1 point on a share nine times in ten, but another choice of orbitals often changes a share by 10 to 60% of itself, and typically moves a centre by 0.1 eV, or by 0.3 for an early metal's d and 0.7 for a metal's p."}, "notes": ["Our DFT code projects the states on free atoms' orbitals, made orthogonal by Löwdin's method, and our own script averages over energy, so counts and shares are approximate.", "A shell's centre is the mean energy of the middle 80% of its filled states, over all its element's atoms, and its marks are the means around their 10% and 90% points. Its count includes its share of the bonds, so a formally empty shell has one too.", "Energies are from the Fermi level, and states are counted down to −12 eV, or −17 for Ta 5d, Nb 4d and W 5d. A shell may have gaps between its marks, so its centre is a mean and needn't be a level. Weight in a distant band can pull a mark far out, and the centre too.", "Densities of states are of both spins, and are converged to about 5%, except beside narrow peaks and in dips. Those at the Fermi level are averaged over about 0.1 eV, so beside a steep edge they take in its tail.", "The rest of the states lies in shells that aren't named, such as most elements' outer s, or in no orbital, as between the atoms. Most metals' empty p shells aren't projected on, so their neighbours' counts and shares take in part of that weight.", "These states are calculated without spin–orbit coupling, which would split Ta 5d and W 5d."], "values": {"filled_shells": {"Ta 5d": {"electrons_per_atom": 3.8, "centre_eV": -3.04, "lower_mark_eV": -4.9, "upper_mark_eV": -1.3}, "Nb 4d": {"electrons_per_atom": 4.1, "centre_eV": -3.08, "lower_mark_eV": -5.1, "upper_mark_eV": -1.3}, "W 5d": {"electrons_per_atom": 5.1, "centre_eV": -2.5, "lower_mark_eV": -4.7, "upper_mark_eV": -0.9}, "Ru 4d": {"electrons_per_atom": 7.2, "centre_eV": -3.35, "lower_mark_eV": -4.9, "upper_mark_eV": -1.4}}, "states_at_the_fermi_level_per_eV_per_atom": 0.31, "mean_states_per_eV_per_atom_in_ranges_from_the_fermi_level": {"−1.5 to 0 eV": 0.6, "−0.3 to 0 eV": 0.17, "0 to 0.3 eV": 0.59, "0 to 1.5 eV": 1.04}, "shares_at_the_fermi_level_percent": {"W 5d": 22, "Nb 4d": 22, "Ru 4d": 20, "Ta 5d": 16, "the rest": 21}, "states_at_the_fermi_level_per_eV_per_atom_of_its_element": {"Ta 5d": 0.19, "Nb 4d": 0.27, "W 5d": 0.27, "Ru 4d": 0.25}}, "structure": {"cell": {"a": 6.383}, "sites": [["Ta", "4a", 0, 0, 0], ["Nb", "4b", 0.5, 0.5, 0.5], ["W", "4c", 0.25, 0.25, 0.25], ["Ru", "4d", 0.75, 0.75, 0.75]], "relaxed_in": "r²SCAN", "starting_structure": "a calculated one from the Alexandria database"}, "ground_state": {"method": "r²SCAN", "program": "our DFT code", "energy_above_hull_meV_per_atom": 11, "magnetic_order": "none"}, "notes_on_the_results": {"notes": ["Within 1.5 eV of the Fermi level the density of states, per eV and atom and averaged over about 0.1 eV, is highest (1.77) at +1.15 eV. Within 1.5 eV of the Fermi level it is lowest (0.13) at −0.30 eV."]}, "run_times": {"this_property": ["Our DFT code, r²SCAN single point with density of states (4 atoms, 10×10×10 k-mesh, 18×18×18 k-mesh for the density of states): 35 s on 4 vCPUs (Intel Xeon)."]}}